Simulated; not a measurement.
{"formula": "Ba2Pt4CuZn3", "space_group": "P-4m2", "property": "Bader charges", "method": {"name": "r²SCAN, with Bader's analysis of the density", "program": "our DFT code", "known_error": "In our tests on over 100 crystals, our DFT code's and VASP's mean charges of an element differed by 0.01 e in the median, and by about 0.3 e at most, in perchlorates, where our DFT code's match a calculation with all the electrons."}, "notes": ["Sites are numbered by element in the order of the structure's list, and are given only where an element's atoms differ by 0.05 e or more.", "A Bader charge is not an oxidation state: in a salt it's usually smaller, and in an alloy it also counts how the atoms share the space.", "Our own script averages the atoms' charges, and gives any maximum of the density on a bond between two like atoms of a non-metal or metalloid to those atoms.", "Electrons between the atoms, as in an electride, count as an atom's unless the density has a maximum there.", "The values leave out spin–orbit coupling."], "values": {"mean_charges_e": {"Ba": 1.31, "Pt": -0.97, "Cu": 0.12, "Zn": 0.38}, "charges_of_unlike_sites_e": {"Pt1": -0.78, "Pt2": -0.78, "Pt3": -1.16}, "mean_basin_volumes_Å3": {"Ba": 23.6, "Pt": 24.8, "Cu": 14.6, "Zn": 13.8}}, "structure": {"cell": {"a": 4.359, "c": 10.652}, "sites": [["Ba", "2g", 0, 0.5, 0.2512], ["Pt", "1a", 0, 0, 0], ["Pt", "1b", 0.5, 0.5, 0], ["Pt", "2g", 0, 0.5, 0.6313], ["Cu", "1c", 0.5, 0.5, 0.5], ["Zn", "1d", 0, 0, 0.5], ["Zn", "2g", 0, 0.5, 0.8731]], "relaxed_in": "r²SCAN", "starting_structure": "a calculated one from the Alexandria database"}, "ground_state": {"method": "r²SCAN", "program": "our DFT code", "energy_above_hull_meV_per_atom": 80, "magnetic_order": "none"}, "run_times": {"this_property": ["Our DFT code, r²SCAN single point with Bader charges (10 atoms, 432 k-points): 59 s on 4 vCPUs (Intel Xeon)."]}}